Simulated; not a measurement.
{"formula": "C6H18O8P2Zn", "space_group": "C2/c", "property": "relaxed structure and formation energy", "method": {"name": "r²SCAN+rVV10", "program": "dft", "known_error": "On molecular and organic crystals with hydrogen in our tests, none with a Hubbard U, it put 14 formation energies 0.1 eV per atom below their measured enthalpies, and made volumes 5% too small, on average. Its competing phases and elements may have used any of our builds. Put on one zero, their energies agreed within 0.13 meV per atom in nine of ten, but about one magnetic run in fifty ended in another state."}, "notes": ["The hull is built from a list of measured and predicted phases of these elements, in the same method. Most of those were relaxed by a learned potential and then loosely by DFT, which in a few left the potential's cell as it was.", "The formation energy leaves out zero-point energy, which matters with so much hydrogen.", "An organic compound can lie far above the hull and still keep, since its bonds change only over high barriers.", "The groups are judged by their atoms' distances, and leave out bonds to metals.", "A label such as H1 counts that element's sites, in the structure's order.", "Our list of phases has no other structure of this formula, so none was compared.", "The gap in r²SCAN+rVV10 is typically 20 to 30% too narrow, by our tests."], "caution": "Some of these results are doubtful; see the notes after them.", "structure": {"cell": {"a": 19.58, "b": 8.103, "c": 8.14, "beta": 101.23}, "sites": [["Zn", "4e", 0, 0.0568, 0.25], ["H", "8f", 0.0394, 0.3169, 0.5225], ["H", "8f", 0.0844, 0.3799, 0.6942], ["H", "8f", 0.0903, 0.4694, 0.9871], ["H", "8f", 0.136, 0.2411, 0.3542], ["H", "8f", 0.1667, 0.0157, 0.1701], ["H", "8f", 0.1835, 0.3841, 0.2593], ["H", "8f", 0.2122, 0.1592, 0.0681], ["H", "8f", 0.2075, 0.2709, 0.6378], ["H", "8f", 0.2459, 0.0716, 0.438], ["C", "8f", 0.1693, 0.1459, 0.1359], ["C", "8f", 0.1806, 0.2534, 0.2929], ["C", "8f", 0.2464, 0.2052, 0.4165], ["P", "8f", 0.0904, 0.1909, 0.991], ["O", "8f", 0.0291, 0.1977, 0.0826], ["O", "8f", 0.0811, 0.0697, 0.8468], ["O", "8f", 0.0806, 0.3811, 0.5727], ["O", "8f", 0.0984, 0.3668, 0.9151]], "relaxed_in": "r²SCAN+rVV10", "before_relaxation": {"source": "a measured one from the Crystallography Open Database", "space_group": "C2/c", "cell": {"a": 20.388, "b": 8.266, "c": 8.186, "beta": 102.72}, "sites": [["Zn", "4e", 0, 0.0583, 0.25], ["H", "8f", 0.0448, 0.333, 0.534], ["H", "8f", 0.084, 0.376, 0.676], ["H", "8f", 0.0843, 0.4312, 0.9805], ["H", "8f", 0.1418, 0.2479, 0.3521], ["H", "8f", 0.1626, 0.0305, 0.1796], ["H", "8f", 0.1843, 0.3649, 0.2588], ["H", "8f", 0.2015, 0.1526, 0.0828], ["H", "8f", 0.2173, 0.2799, 0.6348], ["H", "8f", 0.2418, 0.0861, 0.4428], ["C", "8f", 0.1642, 0.144, 0.1421], ["C", "8f", 0.1798, 0.2519, 0.2949], ["C", "8f", 0.244, 0.203, 0.4181], ["P", "8f", 0.0871, 0.1888, 0.9974], ["O", "8f", 0.03, 0.1974, 0.0891], ["O", "8f", 0.0767, 0.0691, 0.8561], ["O", "8f", 0.0798, 0.3837, 0.5717], ["O", "8f", 0.095, 0.3587, 0.9194]]}}, "values": {"formation_energy_eV_per_atom": -0.861, "energy_above_hull_meV_per_atom": 42, "cohesive_energy_eV_per_atom": 4.29, "band_gap_eV": 5.97, "gap_is_direct": false, "least_direct_gap_eV": 6.0, "density_g_per_cm3": 1.81, "volume_Å3_per_atom": 9.05, "magnetic_order": "none", "covalent_groups_of_non_metals_per_formula_unit": {"H2O": 2, "C6H14O6P2": 1}, "dimensions_of_bonding": 3, "is_polar": false, "nearest_neighbours_Å": {"H–O": 0.98, "H–C": 1.09, "P–O": 1.51, "Zn–O": 1.93}, "neighbours": {"Zn": "4 O (2 at 1.93 and 2 at 1.95 Å) [ZnO₄ tetrahedron, angles 106 to 116°]", "H1": "1 O at 0.98 Å, facing 1 O at 1.74 Å (O–H···O 174°)", "H2": "1 O at 0.98 Å, facing 1 O at 1.77 Å (O–H···O 175°)", "H3": "1 O at 1.05 Å, facing 1 O at 1.43 Å (O–H···O 175°)", "H4, H5, H6, H7, H8 and H9": "1 C at 1.09 to 1.10 Å", "C1": "2 H at 1.09 and 1.10 Å (107° apart), 1 C at 1.53 Å and 1 P at 1.79 Å (C–C–P 114°)", "C2 and C3": "2 H at 1.09 to 1.10 Å (106 to 107° apart) and 2 C at 1.52 to 1.53 Å (C–C–C 112 to 113°)", "P": "3 O (1 at 1.51, 1 at 1.53 and 1 at 1.57 Å) and 1 C at 1.79 Å", "O1 and O2": "1 P at 1.51 to 1.53 Å and 1 Zn at 1.93 to 1.95 Å (P–O–Zn 129 to 133°)", "O3": "2 H at 0.98 Å (108° apart)", "O4": "1 H at 1.05 Å and 1 P at 1.57 Å"}, "lowest_mixture_of_other_formulas": [{"formula": "CH4", "space_group": "I-43m", "share_of_atoms": 0.5, "formation_energy_eV_per_atom": -0.258, "structure_is_from": "the Materials Project"}, {"formula": "ZnH2P2O7", "space_group": "C2/c", "share_of_atoms": 0.229, "formation_energy_eV_per_atom": -1.984, "structure_is_by_analogy": true}, {"formula": "Zn(H2PO4)2·2H2O", "space_group": "P2_1/c", "share_of_atoms": 0.2, "formation_energy_eV_per_atom": -1.606, "structure_is_from": "the Materials Project"}, {"formula": "C", "share_of_atoms": 0.071}], "energy_above_that_mixture_meV_per_atom": 42}, "measured": ["Measured at 120 K: a = 20.388 Å, b = 8.266 Å, c = 8.186 Å and β = 102.72° (Gagnon et al., Crystal Growth & Design, 2014; COD 4511412). The relaxed volume is 5.9% smaller. In the measured cell, the relaxed fractional coordinates put every atom but H within 0.13 Å of its measured place, and every H within 0.34 Å. A measured place of H is often rough, above all where it was found with X-rays, which hardly see H and put it too near the atom that it is bonded to.", "Measured: volume 9.61 Å³/atom (120 K, diffraction)."], "notes_on_the_results": {"notes": ["DFT reaches this structure both by itself and after a learned potential has taken the relaxation's first steps. No distortion of lower symmetry was looked for, except any that an order of spins or orbitals brings, so the crystal may be unstable against one.", "Its volume ends 6% smaller than in the measured structure from which it began.", "Through its 4 O, Zn shares corners with 4 P. Through its 1 C and 3 O, P shares corners with 2 Zn.", "The formation energy is relative to hcp Zn, H₂ molecules, graphite, black P (measured enthalpies usually start from red P or else from white P, which lies higher) and O₂ molecules.", "No moments survive from a start with parallel spins.", "The band gap is indirect, from the zone-boundary point k = (1, 0, 0) to Γ. The least direct gap lies at Γ. Here k is in the reciprocal axes of the conventional cell."]}, "run_times": {"relaxation_and_ground_state": ["The learned potential PET-MAD, first guess at the structure, which DFT may not use (70 atoms): 33 s on 4 vCPUs (AMD EPYC).", "r²SCAN+rVV10 single point, 2 runs (70 atoms, 15 k-points, spin-polarised): 14 to 20 s each on 16 vCPUs (AMD EPYC).", "r²SCAN+rVV10 relaxation, 4 runs (70 atoms): from 15 s (9 k-points, 10 steps) to 27 s (15 k-points, 12 steps) on 16 vCPUs, summing to 84 s.", "r²SCAN+rVV10 single point with band energies, 3 runs (70 atoms, 15 k-points): from 14 s (bands at 17 k-points) to 22 s (bands at 51 k-points) on 16 vCPUs (AMD EPYC), summing to 56 s.", "Together these used 49 vCPU-minutes."]}}